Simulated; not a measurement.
{"formula": "V(SO4)2", "space_group": "C2/m", "property": "Bader charges", "method": {"name": "r²SCAN+U+rVV10 (U = 1 eV on V), with Bader's analysis of the density", "program": "our DFT code", "known_error": "In our tests on over 100 crystals, our DFT code's and VASP's mean charges of an element differed by 0.01 e in the median, and by about 0.3 e at most, in perchlorates, where our DFT code's match a calculation with all the electrons."}, "notes": ["A Bader charge is not an oxidation state: in a salt it's usually smaller, and in an alloy it also counts how the atoms share the space.", "Our own script averages the atoms' charges, and gives any maximum of the density on a bond between two like atoms of a non-metal or metalloid to those atoms.", "The remaining notes are on the crystal's structure and ground state.", "r²SCAN+U+rVV10 can choose the wrong magnetic order, or give one to a crystal that really has none.", "A U can give moments to a compound with one d electron that really has none, as it does the metal SrVO₃, and VO₂, whose ions really pair."], "caution": "The crystal's structure or ground state is in some doubt; see the notes after the results.", "values": {"mean_charges_e": {"V": 2.26, "S": 4.01, "O": -1.28}, "mean_basin_volumes_Å3": {"V": 7.4, "S": 3.6, "O": 15.1}}, "structure": {"cell": {"a": 9.191, "b": 6.614, "c": 4.558, "beta": 99.3}, "sites": [["V", "2a", 0, 0, 0], ["S", "4i", 0.1989, 0, 0.6601], ["O", "4i", 0.1552, 0, 0.3265], ["O", "4i", 0.3542, 0, 0.7375], ["O", "8j", 0.1191, 0.1747, 0.7811]], "relaxed_in": "r²SCAN+U+rVV10 (U = 1 eV on V)", "starting_structure": "a calculated one from the Alexandria database"}, "ground_state": {"method": "r²SCAN+U+rVV10", "program": "our DFT code", "energy_above_hull_meV_per_atom": 70, "magnetic_order": "ferromagnetic", "kind_of_order_is_decided_in_this_method": false}, "notes_on_the_results": {"notes": ["The remaining notes are on the crystal's structure and ground state.", "The crystal lies 70 meV per atom above another structure of this formula, one from the Materials Project in space group Pbca.", "The magnetic order is undecided, since the lowest states are too close to rank with confidence.", "The gap depends on the order: in r²SCAN+U+rVV10 and on the same k-points, another state, with opposed spins and no net moment, has a gap that is 0.22 eV wider."]}, "run_times": {"this_property": ["Our DFT code, r²SCAN+U+rVV10 single point with Bader charges (11 atoms, 288 k-points, spin-polarised): 22 s on 16 vCPUs (AMD EPYC)."]}}